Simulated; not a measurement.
{"material": "amorphous Si₆₁Ba₂₆La₁₃ oxynitride with 13% N", "nominal_atomic_percent": {"Ba": 10.11, "La": 5.05, "N": 7.95, "O": 53.18, "Si": 23.71}, "how_its_cells_were_made": "The learned potential PET-MAD-S 1.6 cooled 6 melts of about 100 atoms (starting temperature 4000 to 4400 K) at 88 to 97 K/ps, with its pressure corrected to DFT's, to 45% of their starting temperature, and then to 300 K in a few ps. VASP, in r²SCAN+rVV10 without spin, then relaxed each glass's atoms and volume at 0 K. Springs kept the hot anions from pairing. So fast a quench leaves more disorder than a real glass has, and the composition may really crystallise or unmix.", "cell": "Number 5 of 6. One cell's values scatter about the glass's.", "atoms_in_the_cell": {"Ba": 10, "La": 5, "N": 7, "O": 53, "Si": 23}, "structure": {"method": "A learned potential's quench, last relaxed in r²SCAN+rVV10 by our DFT code.", "cubic_cell_side_angstrom": 11.441, "positions_angstrom": {"Ba": [[0.14, 1.54, 8.1], [2.28, 1.4, 4.7], [6.23, 2.4, 1.06], [5.62, 4.22, 6.0], [0.47, 9.34, 4.1], [9.3, 7.34, 1.28], [4.72, 8.29, 5.72], [6.51, 6.0, 10.56], [1.9, 6.37, 1.42], [8.1, 10.73, 9.71]], "La": [[7.6, 10.02, 3.7], [10.94, 4.99, 5.4], [4.52, 1.14, 8.71], [11.06, 5.21, 9.69], [2.95, 6.95, 8.97]], "N": [[2.96, 1.6, 2.07], [6.89, 1.36, 8.08], [10.5, 7.6, 10.08], [8.6, 5.83, 3.76], [8.95, 8.83, 7.98], [8.29, 2.05, 10.55], [7.68, 5.71, 6.43]], "O": [[10.88, 5.27, 0.89], [9.61, 7.4, 5.61], [8.71, 6.14, 8.96], [5.0, 8.56, 0.24], [1.31, 3.65, 1.35], [1.29, 3.38, 6.61], [2.35, 0.16, 8.49], [0.01, 8.76, 6.71], [2.79, 3.09, 8.9], [9.23, 0.84, 4.23], [10.91, 2.72, 10.19], [11.24, 9.35, 0.55], [6.87, 11.03, 5.87], [5.76, 2.65, 10.0], [10.15, 0.36, 0.1], [7.73, 4.96, 1.25], [9.77, 10.22, 2.38], [3.67, 4.34, 2.33], [1.83, 5.03, 10.34], [0.72, 11.41, 1.89], [9.9, 4.33, 7.53], [8.22, 3.15, 3.17], [2.51, 8.07, 6.94], [5.55, 10.69, 10.01], [2.37, 8.33, 2.81], [3.77, 2.43, 6.66], [3.04, 10.4, 4.27], [2.09, 0.32, 11.07], [7.93, 8.18, 10.42], [7.11, 8.45, 1.88], [9.15, 0.73, 6.84], [0.64, 9.95, 9.65], [10.18, 2.69, 1.24], [4.91, 9.07, 2.93], [9.56, 9.97, 5.46], [3.5, 3.2, 0.0], [0.07, 0.35, 5.57], [5.08, 8.08, 9.11], [3.22, 9.58, 9.98], [7.45, 4.0, 8.55], [6.94, 0.84, 3.06], [0.68, 6.35, 7.77], [4.38, 6.01, 4.39], [5.04, 6.58, 1.84], [3.2, 10.47, 1.55], [6.11, 4.48, 3.19], [0.86, 6.83, 5.15], [11.21, 4.05, 3.34], [4.3, 5.19, 9.89], [1.56, 7.72, 10.81], [3.4, 5.06, 7.23], [7.17, 7.98, 4.85], [7.36, 2.13, 5.45]], "Si": [[7.91, 1.78, 3.94], [3.14, 4.12, 10.15], [9.94, 0.15, 5.53], [2.08, 10.71, 9.79], [9.03, 7.78, 9.29], [2.76, 3.6, 7.26], [4.83, 9.26, 10.18], [10.77, 10.77, 1.24], [3.34, 9.6, 2.91], [9.86, 2.03, 11.2], [5.56, 8.16, 1.7], [2.25, 0.31, 1.27], [7.46, 0.89, 6.6], [7.77, 4.72, 2.84], [8.13, 6.7, 5.14], [11.15, 3.91, 1.74], [9.81, 8.71, 6.59], [8.45, 5.04, 7.73], [4.78, 5.41, 2.99], [2.82, 3.13, 1.5], [0.26, 8.62, 10.57], [7.24, 2.52, 9.3], [1.05, 7.45, 6.64]]}}, "density": {"method": "The volume that VASP's r²SCAN+rVV10 gave after the learned potential's quench.", "known_error": "It was 4% from the measured density (root mean square) in 45 oxide glasses and dense films.", "g_per_cm3": 4.06}, "thermal_conductivity": {"method": "Calculated by the harmonic theory of Allen and Feldman, in r²SCAN+rVV10 without spin, by our plane-wave PAW DFT code. That relaxed the cell's atoms again at its volume, to 0.003 eV/Å, and found its force constants by perturbation theory, at 500 eV and Γ. They were interpolated to 4×4×4 wavevectors, with the long-ranged forces of the Born charges. A mode's diffusivity sums its couplings to the others by the heat flux, and we gave that sum's delta function a Gaussian's standard deviation of 1.3 meV, which is four spacings of the lower half of the modes. The modes have Bose–Einstein statistics, and the structure is frozen at every temperature. Anharmonicity, the long free paths of sound waves, any electrons' heat and a film's interfaces are left out.", "known_error": "It usually reads low, and it failed its check on films. For about 55 bulk oxide glasses at room temperature, it gave a median 0.8 of the measured value, and 0.65 to 1.1 for eight in ten. About a quarter of those were measured as diffusivities, which we multiplied by our own heat capacities. For 19 oxide and nitride films the median was 0.8 too, but that range was 0.5 to 1.6, and it predicted the changes between one laboratory's films no better than assuming none. In–Zn and In–Ga–Zn oxides read 0.45 to 0.75, and no oxide of Hf or Zr could be checked. Other temperatures are nearly unchecked, and the cold values can be much lower still, as Si₃N₄'s was at 100 K.", "at_300_k_w_per_m_k": 0.558, "along_x_y_and_z_at_300_k_w_per_m_k": [0.523, 0.632, 0.519], "by_temperature_w_per_m_k": {"100 K": 0.303, "150 K": 0.399, "200 K": 0.469, "250 K": 0.52, "300 K": 0.558, "400 K": 0.61, "500 K": 0.642, "600 K": 0.663}}, "dielectric_response": {"method": "Perturbation theory in r²SCAN+rVV10 by our DFT code, on a shifted 2×2×2 mesh, with the ions' part from the harmonic modes at Γ. One soft mode can dominate that part in a cell.", "known_error": "These weren't themselves checked against measurements. In 356 oxide cells both constants were a median 2% above those of a method in VASP, whose static constant erred by about 25% against measured oxides. That one was 1.6 to 1.8 times too high for five of nine films with much La or Zr, and only 0.4 to 0.6 of the four highest measured constants, those of Nb₂O₅, SrTa₂O₆, LaLuO₃ and a bismuth borate.", "electronic_dielectric_constant": 2.99, "static_dielectric_constant": 11.3, "mean_born_charges_e": {"Ba": 2.66, "La": 3.9, "N": -2.27, "O": -1.94, "Si": 3.15}}, "run_times": ["r²SCAN+rVV10 relaxation, perturbation theory with a field and Allen–Feldman sums in our DFT code (98 atoms): 486 s on 16 vCPUs (AMD EPYC)."]}